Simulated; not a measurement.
{"formula": "Ag5Br5F2", "space_group": "C2/m", "property": "band gap", "method": {"name": "HSE06, without phonons or spin–orbit coupling", "program": "dft", "known_error": "In our tests HSE06 left no gap in two magnets that are measured to have one of about 1 eV or more."}, "notes": ["The calculation keeps the crystal's symmetry, so it could miss a gap that needs orbitals or charges to order, or atoms to pair.", "The remaining notes are on the crystal's structure and ground state.", "Without a U, r²SCAN can turn an insulating oxide or halide with moments into a metal.", "r²SCAN can give a metal moments that are too large, or that the real one lacks, and can choose the wrong order."], "structure": {"cell": {"a": 13.218, "b": 3.8, "c": 10.949, "beta": 91.99}, "sites": [["Ag", "2a", 0, 0, 0], ["Ag", "4i", 0.1204, 0, 0.3888], ["Ag", "4i", 0.3932, 0, 0.2551], ["Br", "2d", 0, 0.5, 0.5], ["Br", "4i", 0.2435, 0, 0.6653], ["Br", "4i", 0.3627, 0, -0.0013], ["F", "4i", 0.007, 0, 0.7665]], "relaxed_in": "r²SCAN", "starting_structure": "a calculated one from the Alexandria database"}, "values": {"band_gap_eV": 0.0, "sizes_of_the_largest_moments_within_atomic_spheres_μB": {"Ag": 0.32, "Br": 0.23}}, "ground_state": {"method": "r²SCAN", "program": "dft", "energy_above_hull_meV_per_atom": 7, "band_gap_eV": 0.0, "magnetic_order": "antiferromagnetic"}, "run_times": {"this_property": ["HSE06 single point with band energies (24 atoms, 36 k-points, bands at 13 k-points, spin-polarised): 95 s on 32 vCPUs (Intel Xeon).", "PBEsol+U single point (24 atoms, 6 k-points, spin-polarised): 12 s on 4 vCPUs (AMD EPYC).", "HSE06 single point (24 atoms, 36 k-points, spin-polarised): 52 s on 32 vCPUs (Intel Xeon).", "Together these used 79 vCPU-minutes."]}}